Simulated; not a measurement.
{"formula": "Zr2Co0.5Ir0.5", "space_group": "I4/mcm", "property": "random alloy", "of": {"alloy": "Zr2Co1-xIrx", "x": 0.5}, "method": {"name": "r²SCAN on a special quasirandom cell of 48 atoms, at 0 K and without the entropy of mixing", "program": "The DFT code, and icet 4.0 for the arrangement", "known_error": "We have no test on such alloys, and in our tests on eight alloys of two metals, the mixing energy missed the measured or fitted one by 17 meV per atom on average, and by 48 in Cu–Au."}, "notes": ["In our tests on metals, r²SCAN made strong magnets' moments 14% too large on average, and gave moments to many that have no magnetic order, which can also shift a mixing energy.", "The distances are means over each shared site's 10 nearest atoms.", "The formation energy is relative to ω-Zr (lower in r²SCAN than its usual form), ferromagnetic fcc Co (lower in r²SCAN than its usual form) and fcc Ir.", "r²SCAN puts the magnetic metals Cr, Fe and Co too low in energy beside many of their compounds, so one that has been made can seem unstable, most of all where that element is among its competing phases. In our tests, the formation energies of CoSb, Co₂P, Zr₂Co, HfCo₂, FeGe, FeSi and Cr₃Si lay about 0.1 to 0.2 eV per atom above measured ones, but those of Pt's alloys with Cr or Fe (CrPt₃, FePt, FePt₃ and Fe₃Pt) lay about as far below."], "structure": {"cell": {"a": 6.426, "c": 5.669}, "sites": [["Zr", "8h", 0.1737, 0.6737, 0], [{"Co": 0.5, "Ir": 0.5}, "4a", 0, 0, 0.25]], "relaxed_in": "r²SCAN", "starting_structure": "one between the relaxed Zr2Co and Zr2Ir, both begun in the structure of Zr2Co, which is a measured one from the Crystallography Open Database"}, "values": {"mixing_energy_meV_per_atom": -1.3, "interaction_parameter_eV_per_shared_site": -0.015, "formation_energy_eV_per_atom": -0.45, "net_spin_moment_μB_per_atom": null, "mean_sizes_of_spin_moments_in_atomic_spheres_μB": {"Co": 0.89}, "density_g_per_cm3": 8.74, "volume_Å3_per_atom": 19.51, "volume_above_vegards_law_percent": 0.2, "mean_nearest_neighbour_distances_Å": {"Zr–Co": 2.75, "Zr–Ir": 2.79, "Co–Co": 2.76, "Co–Ir": 2.83, "Ir–Ir": 2.91}}, "ground_state": {"method": "r²SCAN", "program": "dft", "energy_above_hull_meV_per_atom": 38}, "notes_on_the_results": {"notes": ["Among measured and predicted phases the hull is of Zr2Ir (Pnma), ZrCo (Pm-3m) and Zr, and lies 39 meV per atom below the end members in this structure, from which the mixing energy is taken.", "The mixing energy takes the end members on the cell's own k-points, and would be −1.1 meV per atom with them on their usual meshes. In our tests on small cells of metals, the k-points left errors of up to 4 meV per atom in the mixing energy.", "The cell's spins were started in the antiferromagnetic order that was found for Zr2Co. No other start was tried, so a lower state may exist, and a real alloy's spins may be disordered. The mixing energy is taken from each end member's own lowest state, which for Zr2Ir has no moments.", "The cell's net moment of 0.02 μB per atom doesn't count as a value, since it depends on how this one arrangement shares the atoms between the two directions of spin.", "The structure is the supercell's average, in Zr2Co's symmetry, and the atoms lie up to 0.07 Å from its sites. A learned potential took the relaxation's first steps, and DFT finished it."]}, "run_times": {"this_property": ["r²SCAN single point, 7 runs: from 6 s (6 atoms, 5×5×5 k-mesh, spin-polarised) to 36 s (12 atoms, 256 k-points, spin-polarised, light settings) on 4 vCPUs (AMD EPYC), summing to 2.3 min.", "r²SCAN single point, 7 runs (spin-polarised): from 11 s (12 atoms, 256 k-points, light settings) to 32 s (24 atoms, 128 k-points, light settings) on 16 vCPUs (AMD EPYC), summing to 2.6 min.", "r²SCAN relaxation, 2 runs (spin-polarised, 5 steps): 6 s (6 atoms, 7×7×7 k-mesh) and 25 s (12 atoms, 180 k-points) on 16 vCPUs (AMD EPYC).", "r²SCAN single point with band energies (12 atoms, 384 k-points, bands at 193 k-points, spin-polarised): 45 s on 16 vCPUs (AMD EPYC).", "The learned potential PET-MAD, first guess at the structure, which DFT may not use (6 atoms): 17 s on 4 vCPUs (AMD EPYC).", "r²SCAN single point, 15 runs: from 9 s (6 atoms, 7×7×7 k-mesh, light settings) to 43 s (6 atoms, 7×7×7 k-mesh, spin-polarised, light settings) on 4 vCPUs (Intel Xeon), summing to 5.9 min.", "r²SCAN single point, 5 runs (spin-polarised): from 11 s (12 atoms, 180 k-points, light settings) to 24 min (48 atoms, 5×5×5 k-mesh) on 16 vCPUs (Intel Xeon), summing to 25 min.", "r²SCAN relaxation (6 atoms, 7×7×7 k-mesh, 7 steps): 21 s on 4 vCPUs (Intel Xeon).", "r²SCAN relaxation (48 atoms, 4×4×4 k-mesh, spin-polarised, 5 steps): 13 min on 16 vCPUs (Intel Xeon).", "r²SCAN single point with band energies (6 atoms, 7×7×7 k-mesh, bands at 163 k-points): 24 s on 4 vCPUs (Intel Xeon).", "The learned potential PET-OMat, relaxations of the shaken end members, with the choice of their supercell (48 atoms): 19 s on 4 vCPUs (Intel Xeon).", "icet and the learned potential PET-OMat, search for a special quasirandom structure, and its relaxation to start DFT from (48 atoms): 17 s on 4 vCPUs (Intel Xeon).", "Together these used 12 vCPU-hours.", "Its runs, timed or not, include those on its pure end members."]}}